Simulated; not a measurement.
{"formula": "MgIn6Sn", "space_group": "P4/mmm", "property": "electric field gradients and quadrupole couplings", "method": {"name": "r²SCAN", "program": "dft", "known_error": "In our tests on 74 crystals, 83 quadrupole couplings of various elements lay typically 10% from the measured ones, and within 25% four times in five, though small ones can be far off."}, "notes": ["The gradients are for atoms at rest. Vzz is the tensor's principal value of largest size. A coupling is the size of eQVzz/h, for the isotope's tabulated quadrupole moment Q (Stone, IAEA, INDC(NDS)-0833, 2021). A site's number counts its element's sites in the structure's order.", "Spin–orbit coupling is left out, which can move the gradients at and beside In and Sn. In our tests it moved some heavy elements' by next to nothing, and Bi's in Bi₂Se₃ by over half.", "The remaining notes are on the crystal's structure and ground state.", "r²SCAN puts grey tin, the reference for Sn, about 0.1 eV per atom too far below white tin, the metal (against the real difference in Mehl et al., arXiv:2010.07168). So a metal's formation energy can be about 0.1 eV too high for each Sn atom, as our fit to measured intermetallics also finds, with a wide scatter. That changes its energy above the hull only where elemental Sn is a competing phase."], "caution": "Some of these results are doubtful; see the notes after them.", "structure": {"cell": {"a": 4.608, "c": 9.59}, "sites": [["Mg", "1a", 0, 0, 0], ["In", "1c", 0.5, 0.5, 0], ["In", "1d", 0.5, 0.5, 0.5], ["In", "4i", 0, 0.5, 0.2418], ["Sn", "1b", 0, 0, 0.5]], "relaxed_in": "r²SCAN", "starting_structure": "a calculated one from the Alexandria database"}, "values": {"sites": {"Mg": {"Vzz_1e21_V_per_m2": 0.07, "asymmetry": 0.0, "isotope": "25Mg", "quadrupole_coupling_size_MHz": 0.341, "highest_NQR_line_MHz": 0.102}, "In1": {"Vzz_1e21_V_per_m2": 5.14, "asymmetry": 0.0, "Vzz_axis": "along c", "isotope": "115In", "quadrupole_coupling_size_MHz": 96.0, "highest_NQR_line_MHz": 16.0}, "In2": {"Vzz_1e21_V_per_m2": 2.45, "asymmetry": 0.0, "Vzz_axis": "along c", "isotope": "115In", "quadrupole_coupling_size_MHz": 45.7, "highest_NQR_line_MHz": 7.61}, "In3": {"Vzz_1e21_V_per_m2": -1.72, "asymmetry": 0.32, "Vzz_axis": "at right angles to c", "isotope": "115In", "quadrupole_coupling_size_MHz": 32.0, "highest_NQR_line_MHz": 5.29}, "Sn": {"Vzz_1e21_V_per_m2": 4.16, "asymmetry": 0.0}}}, "ground_state": {"method": "r²SCAN", "program": "dft", "energy_above_hull_meV_per_atom": 49, "magnetic_order": "none"}, "notes_on_the_results": {"notes": ["At In2, a coarser mesh of k-points changes the gradient by 14%.", "At In3, a coarser mesh of k-points changes the gradient by 6%.", "By Löwdin's projections, In1's p orbital along the axis of Vzz holds 0.59 electrons, and the two across it 0.77 each on average; In2's p orbital along the axis of Vzz holds 0.54 electrons, and the two across it 0.57 each on average; In3's p orbital along the axis of Vzz holds 0.67 electrons, and the two across it 0.62 each on average. These counts move charge from anions to cations, so they compare only between sites with like neighbours, and to about 0.03 electron. In our tests an imbalance of under 0.2 electron followed the gradient poorly.", "At Mg and Sn, a coarser mesh of k-points may change the gradient by up to a quarter, or by 0.04 × 10²¹ V/m² where it is small."]}, "run_times": {"this_property": ["r²SCAN single point with electric field gradients (8 atoms, 1,960 k-points): 13 s on 16 vCPUs (AMD EPYC).", "r²SCAN single point with electric field gradients (8 atoms, 968 k-points): 21 s on 4 vCPUs (AMD EPYC).", "r²SCAN single point (8 atoms, 432 k-points): 23 s on 4 vCPUs (AMD EPYC).", "Together these used 6.4 vCPU-minutes."]}}